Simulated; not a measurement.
{"formula": "ZrS", "space_group": "P6_3/mmc", "property": "band gap", "method": {"name": "HSE06, without phonons or spin–orbit coupling", "program": "dft", "known_error": "In our tests HSE06 closed several narrow gaps, of up to 0.3 eV, and an optical one of 0.75 eV. A zero can also be false where the real crystal has a lower symmetry."}, "notes": ["The calculation keeps the crystal's symmetry, so it could miss a gap that needs orbitals or charges to order, or atoms to pair."], "structure": {"cell": {"a": 3.403, "c": 7.069}, "sites": [["Zr", "2a", 0, 0, 0], ["S", "2c", "1/3", "2/3", 0.25]], "relaxed_in": "r²SCAN", "starting_structure": "a calculated one from the Alexandria database"}, "values": {"band_gap_eV": 0.0}, "measured": ["Measured on ZrS (NaCl type, Fm-3m): band gap 0 eV (a metal, no gap)."], "ground_state": {"method": "r²SCAN", "program": "dft", "energy_above_hull_meV_per_atom": 104, "band_gap_eV": 0.0, "magnetic_order": "none"}, "notes_on_the_results": {"notes": ["The remaining notes are on the crystal's structure and ground state.", "The crystal lies 104 meV per atom above another structure of this formula, one built by analogy with a form of HfS, in space group P-6m2."]}, "run_times": {"this_property": ["HSE06 single point with band energies (4 atoms, 256 k-points, bands at 8 k-points): 13 s on 16 vCPUs (AMD EPYC)."]}}